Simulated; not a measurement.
{"formula": "KMo3O9", "space_group": "C2/m", "property": "the gap in a hybrid whose share of exact exchange follows the crystal's screening", "method": {"name": "a dielectric-dependent hybrid, starting from the crystal as relaxed in r²SCAN", "program": "dft", "run_in": "DD-r²SCANH with spin–orbit coupling", "in_general": "DD-r²SCANH is r²SCAN with a share 1/ε∞ of exact exchange at every range. Elements beyond Ni bring spin–orbit coupling, except beside some lanthanides. Zero-point motion, narrowing wide gaps by up to 1 eV, is omitted. Allowing for both, over 39 solids (Riemelmoser et al., 2026, Nat. Commun. 17, 8323) its mean error was 0.1 eV for gaps under 4.5 eV and 0.4 above. HSE06 rivals it only below 2 eV. The DFT code gives the permittivity and the levels, and our own scripts find the band edges among them.", "caveats": ["This hybrid has no fitted number, but its authors chose r²SCAN as its base by agreement with measured band gaps, and this crystal may have been among those compared."]}, "notes": ["The DFT code calculated the crystal as relaxed in r²SCAN, with no atom moved, in the dielectric-dependent hybrid DD-r²SCANH, which here is r²SCAN with 14.0% exact exchange at every range."], "caution": "Some of these results are doubtful; see the notes after them.", "values": {"band_gap_by_DD-r²SCANH_in_eV": 1.24, "excess_of_the_least_direct_gap_over_the_band_gap_by_DD-r²SCANH_in_eV": 0.02, "electronic_permittivity_by_r²SCAN": 7.15}, "structure": {"cell": {"a": 14.605, "b": 7.658, "c": 6.397, "beta": 92.57}, "sites": [["K", "4i", 0.1896, 0, 0.8379], ["Mo", "4i", 0.3765, 0, 0.3617], ["Mo", "8j", 0.0602, 0.2402, 0.2663], ["O", "4g", 0, 0.2408, 0], ["O", "4i", 0.0384, 0, 0.2955], ["O", "4i", 0.2755, 0, 0.4841], ["O", "4i", 0.3481, 0, 0.1012], ["O", "4i", 0.461, 0, 0.6951], ["O", "8j", 0.0829, 0.2632, 0.5865], ["O", "8j", 0.17, 0.2373, 0.1988]], "relaxed_in": "r²SCAN", "starting_structure": "a measured one from the Crystallography Open Database"}, "notes_on_the_results": {"notes": ["That share is the inverse of the electronic permittivity, which by perturbation theory in r²SCAN is 7.15, the mean of the principal values 3.46, 5.94 and 12.06. One share is a rough description of screening that differs so much by direction.", "Band gap in DD-r²SCANH, with spin–orbit coupling: 1.24 eV, indirect, from the zone-boundary point k = (0.5, 0.5, 0) to a point near k = (0.25, 0.5, −0.3). The least direct gap is 1.26 eV, at the zone-boundary point k = (0.5, 0.5, 0). Without the coupling the band gap is the same. The change that the coupling makes was found on a coarser k-mesh. Here k is in the reciprocal axes of the conventional cell."]}, "run_times": {"this_calculation": ["r²SCAN DFPT permittivity and Born charges with their ground state (26 atoms, 120 k-points, further k-points of its own for the field's response): 6.5 min on 16 vCPUs (AMD EPYC).", "r²SCAN-based global hybrid single point, 3 runs (26 atoms): from 30 s (15 k-points) to 3.6 min (48 k-points) on 16 vCPUs, summing to 4.7 min.", "r²SCAN-based global hybrid single point with band energies, 2 runs (26 atoms): 91 s (15 k-points, bands at 7 k-points) and 8.9 min (48 k-points, bands at 4 k-points) on 16 vCPUs.", "r²SCAN+SOC single point with band energies (26 atoms, 32 k-points, with a search for the band edges over many further k-points): 19 s on 16 vCPUs (AMD EPYC).", "r²SCAN-based global hybrid+SOC single point with band energies (26 atoms, 15 k-points, bands at 4 k-points): 6.8 min on 32 vCPUs (AMD EPYC).", "Together these used 9.4 vCPU-hours."]}}